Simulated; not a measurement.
{"formula": "C", "space_group": "Fd-3m", "property": "a dopant's or impurity's charge states, levels and formation energy", "of": {"defect": "Cl on C's site"}, "series": ["Guests on C's site in C (Fd-3m)", "Cl on C's site in different crystals"], "results": {"r²SCAN": {"method": {"name": "r²SCAN supercell at one k-point, searched from several starting structures in PBEsol, with more supplied afterwards, corrected for its size, and set against HSE06's band edges, with the energies of the states that are stable or nearly so from a larger supercell of 280 atoms", "program": "VASP 6.6.1 for the supercells and the alignment of the band edges, and our DFT code for the host's permittivities, gap in HSE06 and competing phases, with our own scripts for the search, the relaxations and the size correction", "known_error": "As it's run here, against 16 measured levels of s and p elements on a site (12 in Si or Ge), this method was 0.09 eV off on average, or 7% of the gap (34% at worst), where guessing mid-gap is 31% off. That passed our mark. It gave no value for 2 more. The tests of the method as it's run here weren't blind: the calculation, and our rules for which values count, were refined after results on those cases had been seen, though nothing was fitted to them. Formation energies were checked only for 8 interstitial 3d metals in Si, and were 0.43 eV (16%) from measured ones on average, and mostly too low.", "formation_energies": "They are VASP's, all raised by 0.04 eV, which is our DFT code's difference from it on single points at a charge of 0, each with its own elements. That is because VASP's PAW files here are lighter. At a charge of +1 the shifted energy still lies about 0.11 eV above our DFT code's."}, "values": {"host_band_gap_in_HSE06_eV": 5.3, "stable_charges": [2, 1, 0, -1, -2], "transition_levels": [{"charges": "+2/+1", "above_valence_band_eV": 1.49, "below_conduction_band_eV": 3.81}, {"charges": "+1/0", "above_valence_band_eV": 2.36, "below_conduction_band_eV": 2.94}, {"charges": "0/-1", "above_valence_band_eV": 4.01, "below_conduction_band_eV": 1.29}, {"charges": "-1/-2", "above_valence_band_eV": 5.25, "below_conduction_band_eV": 0.05}], "formation_energy_with_fermi_level_at_valence_band_top_eV": {"+3": 12.41, "+2": 12.34, "+1": 13.82, "0": 16.19, "-1": 20.2, "-2": 25.45, "-3": 31.68}, "formation_energy_with_fermi_level_in_mid_gap_eV": 16.19, "growth_for_these_energies": {"favours_the_defect": "most", "chemical_potentials_from_elements_at_0_K_eV": {"Cl": -1.2, "C": 0.12}, "in_equilibrium_with": ["Cl₂ gas at 1000 K and 1 bar"]}, "unpaired_electrons": {"+2": 1, "+1": 0, "0": 3, "-1": 2, "-2": 1}, "capture_of_a_carrier": {"charge_before": 2, "captures": "electron", "zero_phonon_line_eV": 3.81, "relaxation_energy_eV": 0.49, "mean_phonon_energy_meV": 85, "huang_rhys_factor": 5.8, "classical_barrier_to_nonradiative_capture_eV": 5.65, "emission_peak_if_radiative_eV": 3.32, "emission_width_at_300_K_eV": 0.5}}, "bader_charges": {"method": "Bader's partition of r²SCAN's density in our DFT code, on VASP's structures and spins, in units of e. They are usually much smaller than formal charges.", "by_the_cell's_charge": {"+2": {"guest": 0.03, "atom_that_it_replaces": 0.0, "nearest_neighbours": [{"element": "C", "count": 4, "mean_charge": -0.04, "in_the_perfect_crystal": 0.0}]}, "+1": {"guest": 0.05, "atom_that_it_replaces": 0.0, "nearest_neighbours": [{"element": "C", "count": 4, "mean_charge": -0.06, "in_the_perfect_crystal": 0.0}]}, "0": {"guest": -0.07, "atom_that_it_replaces": 0.0, "nearest_neighbours": [{"element": "C", "count": 3, "mean_charge": -0.02, "in_the_perfect_crystal": 0.0}]}, "−1": {"guest": -0.03, "atom_that_it_replaces": 0.0, "nearest_neighbours": [{"element": "C", "count": 4, "mean_charge": -0.07, "in_the_perfect_crystal": 0.0}]}, "−2": {"guest": -0.07, "atom_that_it_replaces": 0.0, "nearest_neighbours": [{"element": "C", "count": 2, "mean_charge": -0.09, "in_the_perfect_crystal": 0.0}]}}}, "second_code": {"method": "Our DFT code repeated the stable states in r²SCAN as single points on VASP's structures and spins, with its own PAW files and its own energies of the elements. It then searched each for a lower electronic state, with the spin free and the atoms held. The structures, the band edges, any change in a larger supercell and any hydrogen-like estimate are taken from the first calculation, so those aren't checked.", "levels_above_valence_band": {"(+2/+1)": {"VASP_eV": 1.49, "dft_eV": 1.49, "difference_as_percent_of_the_gap": -0.1}, "(+1/0)": {"VASP_eV": 2.36, "dft_eV": 2.48, "difference_as_percent_of_the_gap": 2.2}, "(0/−1)": {"VASP_eV": 4.01, "dft_eV": 3.97, "difference_as_percent_of_the_gap": -0.7}, "(−1/−2)": {"VASP_eV": 5.25, "dft_eV": 5.24, "difference_as_percent_of_the_gap": -0.2}}, "formation_energy_from_the_elements_in_mid_gap": {"VASP_eV": 14.84, "dft_eV": 14.87, "difference_as_percent": 0.2}, "search_by_charge": {"+2": "It found no state more than 0.05 eV lower.", "+1": "It found no state more than 0.05 eV lower.", "0": "It found no state more than 0.05 eV lower.", "−1": "It found no state more than 0.05 eV lower.", "−2": "It found no state more than 0.05 eV lower."}}, "g0w0": {"method": "Our DFT code ran G₀W₀ from r²SCAN, without spin–orbit coupling, on the host's own cell, with a k-mesh of 6×6×6, and on the defect's closed shells, with the supercell's 128 sites and one k-point. A closed shell's quasiparticle gives the level with the atoms held, and our own code corrects that for the cell's size, taking its charge as a point. VASP's energy of the relaxation that follows is added where an electron leaves, and subtracted where one arrives. A level that takes several electrons at once is the mean of its steps. These levels weren't converged in the cell's size or checked against measurements, and a d or f level can depend strongly on the functional from which G₀W₀ starts.", "host's_gap_eV": 5.78, "levels": {"(+2/+1)": {"r²SCAN's_level_as_percent_of_HSE06's_gap": 28, "G₀W₀'s_level_above_its_valence_band_eV": 1.7, "as_percent_of_its_gap": 29, "steps": [{"from_charge": 1, "to_charge": 2, "G₀W₀'s_level_with_the_atoms_held_eV": 1.17, "r²SCAN's_relaxation_energy_eV": 0.37, "change_in_a_larger_supercell_eV": 0.16}]}}}}, "HSE06": {"method": {"name": "HSE06 supercell at one k-point, with the atoms relaxed from where r²SCAN left them after a search in PBEsol, and from the structures that were supplied afterwards, and corrected for its size, with r²SCAN's changes of energy in a larger supercell of 280 atoms", "program": "Our DFT code, after the semilocal runs in VASP 6.6.1, with our own scripts for the search, the relaxations and the size correction", "known_error": "As it's run here, against 18 measured levels of s and p elements on a site (13 in Si or Ge), this method was 0.08 eV off on average, or 9% of the gap (36% at worst), and mostly too high, where guessing mid-gap is 32% off. That passed our mark. The tests of the method as it's run here weren't blind: the calculation, and our rules for which values count, were refined after results on those cases had been seen, though nothing was fitted to them."}, "values": {"host_band_gap_eV": 5.3, "stable_charges": [2, 1, 0, -1, -2], "transition_levels": [{"charges": "+2/+1", "above_valence_band_eV": 1.41, "below_conduction_band_eV": 3.89}, {"charges": "+1/0", "above_valence_band_eV": 2.51, "below_conduction_band_eV": 2.79}, {"charges": "0/-1", "above_valence_band_eV": 3.91, "below_conduction_band_eV": 1.39}, {"charges": "-1/-2", "above_valence_band_eV": 5.27, "below_conduction_band_eV": 0.03}], "capture_of_a_carrier": {"charge_before": 2, "captures": "electron", "zero_phonon_line_eV": 3.89, "relaxation_energy_eV": 0.45, "mean_phonon_energy_meV": 86, "huang_rhys_factor": 5.3, "classical_barrier_to_nonradiative_capture_eV": 6.5, "emission_peak_if_radiative_eV": 3.44, "emission_width_at_300_K_eV": 0.48}}}, "DD-RSH-CAM": {"method": {"name": "DD-RSH-CAM supercell at one k-point, with the atoms relaxed from where r²SCAN left them after a search in PBEsol, and from the structures that were supplied afterwards, and corrected for its size, with r²SCAN's changes of energy in a larger supercell of 280 atoms", "program": "Our DFT code, after the semilocal runs in VASP 6.6.1, with our own scripts for the search, the relaxations and the size correction", "known_error": "As it's run here, against 16 measured levels of s and p elements on a site (13 in Si or Ge), this method was 0.10 eV off on average, or 10% of the gap (42% at worst), and mostly too high, where guessing mid-gap is 31% off. That passed our mark. It gave no value for 2 more. The tests of the method as it's run here weren't blind: the calculation, and our rules for which values count, were refined after results on those cases had been seen, though nothing was fitted to them."}, "values": {"host_band_gap_eV": 5.56, "stable_charges": [3, 2, 1, 0, -1, -2], "transition_levels": [{"charges": "+3/+2", "above_valence_band_eV": 0.11, "below_conduction_band_eV": 5.45}, {"charges": "+2/+1", "above_valence_band_eV": 1.62, "below_conduction_band_eV": 3.94}, {"charges": "+1/0", "above_valence_band_eV": 2.56, "below_conduction_band_eV": 2.99}, {"charges": "0/-1", "above_valence_band_eV": 4.19, "below_conduction_band_eV": 1.37}, {"charges": "-1/-2", "above_valence_band_eV": 5.42, "below_conduction_band_eV": 0.14}], "capture_of_a_carrier": {"charge_before": 2, "captures": "electron", "zero_phonon_line_eV": 3.94, "relaxation_energy_eV": 0.45, "mean_phonon_energy_meV": 87, "huang_rhys_factor": 5.3, "classical_barrier_to_nonradiative_capture_eV": 6.66, "emission_peak_if_radiative_eV": 3.48, "emission_width_at_300_K_eV": 0.48}}}}, "agreement": "The functionals r²SCAN, HSE06 and DD-RSH-CAM agree that this defect can turn positive (a donor level) or negative (an acceptor level), but not on its charges: in r²SCAN and HSE06 it is stable at a charge of +2, +1, 0, −1 and −2; in DD-RSH-CAM at +3, +2, +1, 0, −1 and −2. A level counts here however deep it is, and needn't dope the crystal. Of the levels that can be compared, (+2/+1) differs most: r²SCAN, HSE06 and DD-RSH-CAM put it 28%, 27% and 29% of the way up their gaps, and differ by 2% of the gap. These results aren't independent: they share the structures that were supplied, the hybrids otherwise start from r²SCAN's structures and spins, or from each other's, and try no other charge, and r²SCAN takes HSE06's band edges.", "formation_energy_from_the_elements_in_mid_gap": {"about": "The guest comes from its element at 0 K, and any atom that it replaces returns to its own, so no compound limits their chemical potentials. The Fermi level is in the middle of HSE06's gap, and each method has its own lowest charge there. The elements have r²SCAN's structures and magnetic orders in each method, but for weak moments and moves worth under 0.05 eV, and any change that r²SCAN found in a larger supercell is added in each. Unless it's noted otherwise, the r²SCAN and rev-vdW-DF2 values are VASP's, shifted by our DFT code's difference from it on single points in r²SCAN. The HSE06 value comes from the same code and supercells as its levels, with no dispersion forces. The rev-vdW-DF2 value comes from single points in VASP on r²SCAN's structures and spins, at each charge within 0.5 eV of the lowest in r²SCAN. HSE06's and rev-vdW-DF2's formation energies haven't been checked against measurements. The charge in mid-gap is 0 in r²SCAN, 0 in HSE06, +1 in rev-vdW-DF2.", "r²SCAN": {"program": "VASP, shifted towards our DFT code", "charge": 0, "energy_eV": 14.87}, "HSE06": {"program": "our DFT code", "charge": 0, "energy_eV": 15.17, "by_charge_with_fermi_level_at_valence_band_top_eV": {"+2": 11.26, "+1": 12.66, "0": 15.17, "−1": 19.08, "−2": 24.35}}, "rev-vdW-DF2": {"program": "VASP, shifted towards our DFT code", "charge": 1, "energy_eV": 14.68}, "agreement": {"on_the_sign": "they agree", "spread_eV": 0.49, "spread_as_percent_of_the_mean_size": 3}}, "explaining_quantities": {"about": "These are for the first supercell, and the charges that came out stable, except those whose energy is only an estimate. Each functional relaxes from the last one's structure, and stops once it's predicted to gain under 8 meV more (16 in r²SCAN, after its first step), so distances may be a few hundredths of an Å off its own minimum, or still the last one's. One k-point can split bonds that should be equal, by as much as 6% for a soft centre in a narrow gap, and so a splitting of that size doesn't show a real distortion. A guest's move off its site may be false too. Orbitals are Kohn–Sham ones at the supercell's one k-point, which misses the band edges, and count from that functional's own valence-band top with no correction for the cell's charge, so they aren't transition levels. The nearest atoms needn't all be bonded.", "host_band_edges_on_r²SCAN's_structure_with_the_mean_potentials_aligned": {"r²SCAN": {"valence_band_top_eV": 0.0, "conduction_band_bottom_eV": 4.33}, "HSE06": {"valence_band_top_eV": -0.6, "conduction_band_bottom_eV": 4.7}}, "host_static_permittivity_in_r²SCAN_principal_values": [5.8, 5.8, 5.8], "r²SCAN": {"moments_and_shares": "within VASP's atomic spheres", "nearest_atoms_of_the_replaced_atom_Å": {"C": [1.54, 1.54, 1.54, 1.54]}, "by_charge": {"+2": {"nearest_atoms_Å": {"C": [1.74, 1.77, 1.8, 1.87]}, "guest_off_its_site_Å": 0.15, "largest_move_of_a_host_atom_Å": 0.29, "the_cell's_moment_μB": 1, "moment_on_the_guest_μB": 0.11, "highest_filled_orbital": {"eV": 0.65, "percent_on_the_guest": 20}, "lowest_empty_orbital": {"eV": 1.97, "percent_on_the_guest": 23}}, "+1": {"nearest_atoms_Å": {"C": [1.74, 1.75, 1.76, 1.98]}, "guest_off_its_site_Å": 0.31, "largest_move_of_a_host_atom_Å": 0.3, "the_cell's_moment_μB": 0, "highest_filled_orbital": {"eV": 1.51, "percent_on_the_guest": 23}, "lowest_empty_orbital": {"eV": 2.75, "percent_on_the_guest": 23}}, "0": {"nearest_atoms_Å": {"C": [1.63, 1.92, 1.99, 2.0]}, "guest_off_its_site_Å": 0.21, "largest_move_of_a_host_atom_Å": 0.35, "the_cell's_moment_μB": 3, "moment_on_the_guest_μB": 0.34, "highest_filled_orbital": {"eV": 2.15, "percent_on_the_guest": 22}, "lowest_empty_orbital": {"eV": 3.74, "percent_on_the_guest": 17}}, "-1": {"nearest_atoms_Å": {"C": [1.71, 1.73, 2.06, 2.08]}, "guest_off_its_site_Å": 0.41, "largest_move_of_a_host_atom_Å": 0.38, "the_cell's_moment_μB": 2, "moment_on_the_guest_μB": 0.3, "highest_filled_orbital": {"eV": 3.04, "percent_on_the_guest": 19}, "lowest_empty_orbital": {"eV": 4.09, "percent_on_the_guest": 19}}, "-2": {"nearest_atoms_Å": {"C": [1.7, 1.7, 2.11, 2.11]}, "guest_off_its_site_Å": 0.47, "largest_move_of_a_host_atom_Å": 0.37, "the_cell's_moment_μB": 1, "moment_on_the_guest_μB": 0.18, "highest_filled_orbital": {"eV": 3.8, "percent_on_the_guest": 21}, "lowest_empty_orbital": {"eV": 4.21, "percent_on_the_guest": 21}}}}, "HSE06": {"moments_and_shares": "Hirshfeld's and Voronoi's, in our DFT code", "nearest_atoms_of_the_replaced_atom_Å": {"C": [1.54, 1.54, 1.54, 1.54]}, "by_charge": {"+2": {"nearest_atoms_Å": {"C": [1.74, 1.75, 1.78, 1.88]}, "guest_off_its_site_Å": 0.17, "largest_move_of_a_host_atom_Å": 0.28, "the_cell's_moment_μB": 1, "moment_on_the_guest_μB": 0.3, "highest_filled_orbital": {"eV": 0.83, "percent_on_the_guest": 26}, "lowest_empty_orbital": {"eV": 2.85, "percent_on_the_guest": 26}}, "+1": {"nearest_atoms_Å": {"C": [1.74, 1.74, 1.75, 1.99]}, "guest_off_its_site_Å": 0.33, "largest_move_of_a_host_atom_Å": 0.29, "the_cell's_moment_μB": 0, "highest_filled_orbital": {"eV": 1.66, "percent_on_the_guest": 25}, "lowest_empty_orbital": {"eV": 3.69, "percent_on_the_guest": 17}}, "0": {"nearest_atoms_Å": {"C": [1.63, 1.91, 1.99, 2.0]}, "guest_off_its_site_Å": 0.21, "largest_move_of_a_host_atom_Å": 0.34, "the_cell's_moment_μB": 3, "moment_on_the_guest_μB": 0.6, "highest_filled_orbital": {"eV": 2.34, "percent_on_the_guest": 19}, "lowest_empty_orbital": {"eV": 4.51, "percent_on_the_guest": 15}}, "-1": {"nearest_atoms_Å": {"C": [1.71, 1.73, 2.05, 2.08]}, "guest_off_its_site_Å": 0.42, "largest_move_of_a_host_atom_Å": 0.38, "the_cell's_moment_μB": 2, "moment_on_the_guest_μB": 0.4, "highest_filled_orbital": {"eV": 3.12, "percent_on_the_guest": 23}, "lowest_empty_orbital": {"eV": 4.91, "percent_on_the_guest": 17}}, "-2": {"nearest_atoms_Å": {"C": [1.71, 1.71, 2.12, 2.12]}, "guest_off_its_site_Å": 0.47, "largest_move_of_a_host_atom_Å": 0.38, "the_cell's_moment_μB": 1, "moment_on_the_guest_μB": 0.19, "highest_filled_orbital": {"eV": 4.19, "percent_on_the_guest": 17}, "lowest_empty_orbital": {"eV": 5.08, "percent_on_the_guest": 14}}}}, "DD-RSH-CAM": {"moments_and_shares": "Hirshfeld's and Voronoi's, in our DFT code", "nearest_atoms_of_the_replaced_atom_Å": {"C": [1.54, 1.54, 1.54, 1.54]}, "by_charge": {"+3": {"no_atom_moved_in_this_functional": true, "nearest_atoms_Å": {"C": [1.78, 1.79, 1.8, 1.8]}, "guest_off_its_site_Å": 0.02, "largest_move_of_a_host_atom_Å": 0.26, "the_cell's_moment_μB": 0, "highest_filled_orbital": {"eV": -0.62, "percent_on_the_guest": 0}, "lowest_empty_orbital": {"eV": 2.6, "percent_on_the_guest": 29}}, "+2": {"nearest_atoms_Å": {"C": [1.75, 1.75, 1.78, 1.88]}, "guest_off_its_site_Å": 0.17, "largest_move_of_a_host_atom_Å": 0.28, "the_cell's_moment_μB": 1, "moment_on_the_guest_μB": 0.3, "highest_filled_orbital": {"eV": 0.84, "percent_on_the_guest": 26}, "lowest_empty_orbital": {"eV": 3.26, "percent_on_the_guest": 26}}, "+1": {"nearest_atoms_Å": {"C": [1.74, 1.74, 1.75, 1.99]}, "guest_off_its_site_Å": 0.33, "largest_move_of_a_host_atom_Å": 0.29, "the_cell's_moment_μB": 0, "highest_filled_orbital": {"eV": 1.66, "percent_on_the_guest": 24}, "lowest_empty_orbital": {"eV": 4.05, "percent_on_the_guest": 16}}, "0": {"nearest_atoms_Å": {"C": [1.7, 1.73, 2.04, 2.04]}, "guest_off_its_site_Å": 0.28, "largest_move_of_a_host_atom_Å": 0.32, "the_cell's_moment_μB": 3, "moment_on_the_guest_μB": 0.64, "highest_filled_orbital": {"eV": 2.3, "percent_on_the_guest": 15}, "lowest_empty_orbital": {"eV": 4.57, "percent_on_the_guest": 20}}, "-1": {"nearest_atoms_Å": {"C": [1.71, 1.73, 2.05, 2.08]}, "guest_off_its_site_Å": 0.42, "largest_move_of_a_host_atom_Å": 0.38, "the_cell's_moment_μB": 2, "moment_on_the_guest_μB": 0.4, "highest_filled_orbital": {"eV": 3.1, "percent_on_the_guest": 23}, "lowest_empty_orbital": {"eV": 5.26, "percent_on_the_guest": 16}}, "-2": {"nearest_atoms_Å": {"C": [1.71, 1.71, 2.11, 2.12]}, "guest_off_its_site_Å": 0.47, "largest_move_of_a_host_atom_Å": 0.38, "the_cell's_moment_μB": 1, "moment_on_the_guest_μB": 0.19, "highest_filled_orbital": {"eV": 4.17, "percent_on_the_guest": 16}, "lowest_empty_orbital": {"eV": 5.42, "percent_on_the_guest": 13}}}}}, "structure": {"host": {"relaxed_in": "r²SCAN", "relaxed_by": "our DFT code", "origin_choice": 2, "cell": {"a": 3.56}, "sites": [["C", "8a", 0.125, 0.125, 0.125]], "starting_structure": "a measured one from the Crystallography Open Database"}, "defect_in_r²SCAN": {"supercell_vectors_Å": [[7.119, -7.119, 0.0], [7.119, 0.0, 7.119], [0.0, -7.119, 7.119]], "the_16_nearest_atoms_from_the_guest_by_charge_Å": {"+2": [["C", 1.14, -0.93, 0.94], ["C", -0.94, -0.94, -1.16], ["C", -0.95, 1.19, 0.96], ["C", 1.06, 1.09, -1.08], ["C", 0.1, -1.72, 1.73], ["C", -1.73, -1.72, -0.11], ["C", -1.73, 0.12, 1.72], ["C", 1.9, -1.72, -0.09], ["C", 1.9, 0.09, 1.72], ["C", -1.73, 0.09, -1.91], ["C", 0.08, -1.72, -1.92], ["C", -1.73, 1.92, -0.08], ["C", 0.08, 1.93, 1.73], ["C", 1.87, 0.09, -1.88], ["C", 1.87, 1.89, -0.08], ["C", 0.07, 1.89, -1.88]], "+1": [["C", 1.27, -0.85, 0.85], ["C", -0.83, -0.86, -1.28], ["C", -0.84, 1.29, 0.86], ["C", 1.14, 1.15, -1.14], ["C", -1.63, -1.64, -0.22], ["C", -1.63, 0.22, 1.64], ["C", 0.22, -1.64, 1.64], ["C", -1.62, 0.17, -2.01], ["C", 2.01, 0.18, 1.63], ["C", 2.01, -1.63, -0.17], ["C", -1.63, 2.01, -0.17], ["C", 0.18, -1.63, -2.01], ["C", 0.18, 2.02, 1.64], ["C", -2.48, -0.69, 0.7], ["C", -0.69, -0.7, 2.49], ["C", -0.69, -2.49, 0.7]], "0": [["C", -0.89, -0.97, -0.96], ["C", -0.9, 1.19, 1.2], ["C", 1.26, 1.19, -0.97], ["C", 1.26, -0.99, 1.2], ["C", -1.67, 0.06, -1.73], ["C", -1.67, -1.74, 0.08], ["C", 0.14, -1.74, -1.73], ["C", -1.65, 1.91, 0.13], ["C", -1.64, 0.12, 1.92], ["C", 0.18, 1.9, -1.7], ["C", 0.18, -1.72, 1.91], ["C", 1.97, 0.11, -1.7], ["C", 1.97, -1.71, 0.12], ["C", 0.15, 1.91, 1.92], ["C", 1.97, 1.9, 0.09], ["C", 1.97, 0.08, 1.91]], "-1": [["C", -1.11, -1.15, -0.61], ["C", 1.16, 1.13, -0.59], ["C", -1.01, 1.05, 1.46], ["C", 1.08, -1.04, 1.45], ["C", -1.82, -0.07, -1.41], ["C", 0.09, 1.84, -1.4], ["C", -0.04, -1.85, -1.4], ["C", 1.87, 0.06, -1.39], ["C", -0.85, 0.87, -2.23], ["C", -1.77, 1.8, 0.42], ["C", 0.9, -0.87, -2.23], ["C", 1.82, -1.79, 0.42], ["C", -1.83, -1.86, 0.4], ["C", 1.88, 1.86, 0.41], ["C", -1.76, 0.01, 2.19], ["C", -2.64, 0.87, -0.48]], "-2": [["C", -0.55, 1.14, 1.14], ["C", -0.55, -1.14, -1.14], ["C", 1.53, 1.04, -1.03], ["C", 1.53, -1.04, 1.03], ["C", -1.34, -0.07, -1.85], ["C", -1.34, -1.85, -0.06], ["C", -1.34, 1.85, 0.06], ["C", -1.34, 0.07, 1.85], ["C", -2.17, 0.87, -0.87], ["C", -2.17, -0.87, 0.87], ["C", 0.49, -1.78, 1.78], ["C", 0.49, 1.78, -1.78], ["C", 0.46, -1.85, -1.85], ["C", 0.46, 1.85, 1.85], ["C", -0.41, 0.87, -2.66], ["C", -0.41, -0.87, 2.66]]}}}, "notes": {"on all the methods": ["Charges from +3 to −3 were calculated, in a supercell of 128 atoms whose images lie 10.1 Å apart. There, at one mean-value k-point, away from Γ, VASP relaxed 67 defect structures with PBEsol, and then, with r²SCAN, the best at each charge that the defect held. A relaxation stops, often at its first step in the second functional, once it is predicted to gain under 4 meV more in the first or 8 meV in the second (16 after its first step), and that gain is counted. One that runs out of steps may have up to 50 meV left. The size correction (after Kumagai and Oba) uses a static permittivity of 5.8. Of the structures in PBEsol, 40 began from random distortions, at charges of +3, +2, +1, 0, −1 and −2. Where PBEsol left other forms near the best there, the lowest few were relaxed in r²SCAN too. Last, two in PBEsol began from the best structure of a nearby charge. That stage found no clearly lower state that is counted. After all that, two more structures were supplied, since other runs of ours suggested a lower state or a further stable charge. At 0 there were two that we had relaxed from a starting structure with opposed moments. Each was relaxed in r²SCAN in the first supercell and, if it was sound there, in the larger one, which decides. That lowered r²SCAN's own state by 0.26 eV at 0. No such find was supplied at other charges, whose changes in the larger supercell stay as they were.", "Only the nearest neighbours are listed, so longer bonds may be left out.", "Every value leaves out spin–orbit coupling, which in r²SCAN hardly changes the host's gap.", "The host was relaxed with its symmetry kept. On a coarser k-mesh that both codes took, VASP's gap with the supercell's PAW files differs from our DFT code's in HSE06 by −0.018 eV (−0.3%), and in DD-RSH-CAM by −0.009 eV (−0.2%).", "DD-RSH-CAM's share of exact exchange comes from the electronic permittivity in r²SCAN, and wasn't made self-consistent. Fitted to the screening in the random-phase approximation on r²SCAN's bands, its inverse range is 1.68 Å⁻¹.", "The search can still miss a lower structure. In 91 settled defects of a random sample, twelve further random starting structures at each charge that they held lowered the least energy at some Fermi level by over 0.1 eV in 11, in r²SCAN's first supercell. The median of those falls was 0.4 eV (17% of the gap), and the largest 1.9 eV. Counting unstable charges too, 27 of 424 states fell by over 0.1 eV. This record's values include no such further random structures.", "To scale any error here, 0.1 eV is 1.9% of this crystal's gap in HSE06. The tests and other runs of ours that the methods' notes cite mostly used earlier builds of the programs."], "on r²SCAN": ["Aligned by the mean electrostatic potential, HSE06's valence-band top lies 0.60 eV below r²SCAN's, and its conduction-band bottom 0.38 eV above r²SCAN's, whose gap is 4.33 eV with the supercell's settings. Unless it is said below, a deep level stays put while those edges move, so its depth changes by that edge's shift.", "With r²SCAN, VASP also relaxed the states that are stable or nearly so in a larger supercell, of 280 atoms whose images lie 12.8 Å apart, and corrected them likewise. That changed their energies by −0.19 eV at +3, −0.22 eV at +2, −0.06 eV at +1, −0.24 eV at 0, −0.43 eV at −1 and −0.31 eV at −2. The results include those changes, while the structures and the relaxation that follows a capture are the first cell's. Any other charge takes the change of the nearest one that was repeated. Counting from the valence-band top, the first cell alone gave (+2/+1) at 1.33 eV; (+1/0) at 2.54 eV; (0/−1) at 4.20 eV; (−1/−2) at 5.12 eV. A still larger cell might move (+2/+1), (+1/0), (0/−1), (−1/−2) and the formation energy by up to as much again, either way.", "At a charge of +2, with one unpaired electron and 78% of the atoms' spin on four C and one Cl, it has 4 C at 1.74 to 1.87 Å, where C had 4 C at 1.54 Å. At a charge of +1, it has 4 C at 1.74 to 1.98 Å, where C had 4 C at 1.54 Å, and lies 0.3 Å off the site. At a charge of 0, with three unpaired electrons and 70% of the atoms' spin on three C and one Cl, it has 3 C at 1.63 to 1.99 Å, where C had 4 C at 1.54 Å (of which 1 C is now 2.00 Å away). At a charge of −1, with two unpaired electrons and 71% of the atoms' spin on two C and one Cl, it has 4 C at 1.71 to 2.08 Å, where C had 4 C at 1.54 Å, and lies 0.4 Å off the site. At a charge of −2, with one unpaired electron and 70% of the atoms' spin on two C and one Cl, it has 2 C at 1.70 Å, where C had 4 C at 1.54 Å (of which 2 C are now 2.11 Å away), and lies 0.5 Å off the site.", "At a charge of +2 the defect can capture an electron from the conduction-band bottom, which frees 3.81 eV. The atoms then move, by 1.0 amu^½ Å in mass-weighted distance, and give 0.49 eV to phonons, so the emission peaks at 3.32 eV. By the forces that set off that motion, the phonons' mean energy is 85 meV, and so the Huang–Rhys factor is 5.8. That makes the band 0.48 eV wide at half its height in the cold, and 0.50 eV at 300 K. The two states' parabolas cross 5.6 eV up, which is the classical barrier to capture without light. Any error in HSE06's gap passes into these energies. Stiff modes rule the phonons' mean energy, so the Huang–Rhys factor is a lower bound. In our tests of an earlier version of this method in GaN, emission peaks were 0.15 to 0.9 eV too low, or 4 to 26% of its gap.", "That near the conduction-band bottom, and at so high a charge, (−1/−2) may not lie in the gap at all, given the error of the correction for the cell's size.", "Cl₂ is taken as no richer than at 1000 K and 1 bar, and all else is at 0 K.", "At a charge of −3, where it isn't stable, the last carriers may be the band's own, which only so small a cell holds near the defect. The size correction reaches 3.9 eV in the first supercell, so the energy at a charge of +3, +2 and −3 is less sure. The level (−1/−2) lies inside r²SCAN's own conduction band, and would leave the gap if it moved with that edge to HSE06's. HSE06 often makes so wide a gap too narrow, by a few tenths of an eV or, in the widest, by over 2 eV, so levels may lie further from one edge or both than is given, and one just inside the true gap may be missed. The edges' error also passes into the formation energies of charged states, and of those with a shallow or localised carrier.", "The chemical potentials rest on energies at 0 K in r²SCAN, by our DFT code, of the elements, the host and any competing phases, each relaxed within its symmetry and searched for lower magnetic states in small cells. Those phases were picked from lists of known and predicted crystals by earlier calculations and learned potentials' estimates, so one may have been missed. Unmeasured cells that seem to be only the host with a little of the guest weren't counted.", "Carbon's chemical potential is diamond's own, counted from graphite."], "on HSE06": ["Our DFT code then relaxed the perfect cell and ten of the defect's structures in HSE06, on the same lattice. The perfect cell's atoms hardly moved. The valence-band top is the perfect cell's highest level, moved by HSE06's step from its k-point to the true top, and the gap of 5.3 eV is HSE06's by our DFT code.", "At each structure's end our DFT code searched for a lower electronic state, with the net spin free. The atoms were held in that search, so it can miss a state that is lower only once they have moved. At a charge of 0 the state that counts is that search's, with three unpaired electrons, and lies 0.15 eV below the state with one unpaired electron from which the search began, which is part of its gain on relaxing.", "Last, this hybrid relaxed the defect straight from each supplied structure. At 0 that gave the state that counts, whose gain on relaxing is from there.", "With r²SCAN, VASP also relaxed the states that are stable or nearly so in a larger supercell, of 280 atoms whose images lie 12.8 Å apart, and corrected them likewise. That changed their energies by −0.19 eV at +3, −0.22 eV at +2, −0.06 eV at +1, −0.24 eV at 0, −0.43 eV at −1 and −0.31 eV at −2. HSE06 wasn't run in that cell, and its energies at those charges are given the same changes. A still larger cell might move a level by up to as much again, either way. Any other charge takes the change of the nearest one that was repeated.", "As the Fermi level rises through the gap, the defect's charge goes from +2 to +1, then 0, then −1, then −2. (+2/+1) lies 1.41 eV above the valence-band top and 3.89 eV below the conduction-band bottom. (+1/0) lies 2.51 eV above the valence-band top and 2.79 eV below the conduction-band bottom. (0/−1) lies 3.91 eV above the valence-band top and 1.39 eV below the conduction-band bottom. (−1/−2) lies 5.27 eV above the valence-band top and 0.03 eV below the conduction-band bottom.", "Counting from the valence-band top, the study from r²SCAN's energies, in the same gap, has (+2/+1) at 1.49 eV; (+1/0) at 2.36 eV; (0/−1) at 4.01 eV; (−1/−2) at 5.25 eV.", "At a charge of +2, with one unpaired electron and 55% of the atoms' spin on one Cl and two C, it has 4 C at 1.74 to 1.88 Å, where C had 4 C at 1.54 Å. At a charge of +1, it has 4 C at 1.74 to 1.99 Å, where C had 4 C at 1.54 Å, and lies 0.3 Å off the site. At a charge of 0, with three unpaired electrons and 61% of the atoms' spin on one Cl and three C, it has 3 C at 1.63 to 1.99 Å, where C had 4 C at 1.54 Å (of which 1 C is now 2.00 Å away). At a charge of −1, with two unpaired electrons and 61% of the atoms' spin on two C and one Cl, it has 4 C at 1.71 to 2.08 Å, where C had 4 C at 1.54 Å, and lies 0.4 Å off the site. At a charge of −2, with one unpaired electron and 59% of the atoms' spin on two C and one Cl, it has 2 C at 1.71 Å, where C had 4 C at 1.54 Å (of which 2 C are now 2.12 Å away), and lies 0.5 Å off the site.", "The defect's own relaxation in HSE06 gained 0.00 eV at +3, 0.02 eV at +2, 0.01 eV at +1, 0.15 eV at 0, 0.01 eV at −1, 0.01 eV at −2 and 0.01 eV at −3.", "At a charge of +2 the defect can capture an electron from the conduction-band bottom, which frees 3.89 eV. The atoms then move, by 1.0 amu^½ Å in mass-weighted distance, and give 0.45 eV to phonons, so the emission peaks at 3.44 eV. By the forces that set off that motion, the phonons' mean energy is 86 meV, and so the Huang–Rhys factor is 5.3. That makes the band 0.47 eV wide at half its height in the cold, and 0.48 eV at 300 K. The two states' parabolas cross 6.5 eV up, which is the classical barrier to capture without light. Any error in HSE06's gap passes into these energies. Stiff modes rule the phonons' mean energy, so the Huang–Rhys factor is a lower bound. This hybrid's light, as it's calculated here, wasn't checked against measurement.", "That near the conduction-band bottom, and at so high a charge, (−1/−2) may not lie in the gap at all, given the error of the correction for the cell's size.", "HSE06 often makes so wide a gap too narrow, by a few tenths of an eV or, in the widest, by over 2 eV, so levels may lie further from one edge or both than is given, and one just inside the true gap may be missed."], "on DD-RSH-CAM": ["Our DFT code then relaxed the perfect cell and ten of the defect's structures in DD-RSH-CAM, on the same lattice. The perfect cell's atoms hardly moved. The valence-band top is the perfect cell's highest level, moved by DD-RSH-CAM's step from its k-point to the true top, and the gap of 5.6 eV is DD-RSH-CAM's by our DFT code. DD-RSH-CAM's share of exact exchange falls from 100% at short range to 17% at long range, which is the inverse of the crystal's electronic permittivity, and is half way between at 0.3 Å.", "At each structure's end our DFT code searched for a lower electronic state, with the net spin free. The atoms were held in that search, so it can miss a state that is lower only once they have moved. For the states that count it found none more than 0.03 eV lower.", "Last, this hybrid relaxed the defect straight from each supplied structure. At 0 that gave the state that counts, whose gain on relaxing is from there.", "With r²SCAN, VASP also relaxed the states that are stable or nearly so in a larger supercell, of 280 atoms whose images lie 12.8 Å apart, and corrected them likewise. That changed their energies by −0.19 eV at +3, −0.22 eV at +2, −0.06 eV at +1, −0.24 eV at 0, −0.43 eV at −1 and −0.31 eV at −2. DD-RSH-CAM wasn't run in that cell, and its energies at those charges are given the same changes. A still larger cell might move a level by up to as much again, either way. Any other charge takes the change of the nearest one that was repeated.", "As the Fermi level rises through the gap, the defect's charge goes from +3 to +2, then +1, then 0, then −1, then −2. (+3/+2) lies 0.11 eV above the valence-band top and 5.45 eV below the conduction-band bottom. (+2/+1) lies 1.62 eV above the valence-band top and 3.94 eV below the conduction-band bottom. (+1/0) lies 2.56 eV above the valence-band top and 2.99 eV below the conduction-band bottom. (0/−1) lies 4.19 eV above the valence-band top and 1.37 eV below the conduction-band bottom. (−1/−2) lies 5.42 eV above the valence-band top and 0.14 eV below the conduction-band bottom.", "Counting from the valence-band top, the study from r²SCAN's energies, in HSE06's gap of 5.3 eV, has (+2/+1) at 1.49 eV; (+1/0) at 2.36 eV; (0/−1) at 4.01 eV; (−1/−2) at 5.25 eV. That puts (+2/+1) 3.81 eV, (+1/0) 2.94 eV, (0/−1) 1.29 eV and (−1/−2) 0.05 eV below HSE06's conduction-band bottom.", "At a charge of +3, it has 4 C at 1.79 Å, where C had 4 C at 1.54 Å. At a charge of +2, with one unpaired electron and 55% of the atoms' spin on one Cl and two C, it has 4 C at 1.75 to 1.88 Å, where C had 4 C at 1.54 Å. At a charge of +1, it has 4 C at 1.74 to 1.99 Å, where C had 4 C at 1.54 Å, and lies 0.3 Å off the site. At a charge of 0, with three unpaired electrons and 51% of the atoms' spin on one Cl and two C, it has 4 C at 1.70 to 2.04 Å, where C had 4 C at 1.54 Å, and lies 0.3 Å off the site. At a charge of −1, with two unpaired electrons and 61% of the atoms' spin on two C and one Cl, it has 4 C at 1.71 to 2.08 Å, where C had 4 C at 1.54 Å, and lies 0.4 Å off the site.", "The defect's own relaxation in DD-RSH-CAM gained 0.00 eV at +3, 0.02 eV at +2, 0.01 eV at +1, 0.13 eV at 0, 0.01 eV at −1, 0.01 eV at −2 and 0.01 eV at −3.", "At a charge of +2 the defect can capture an electron from the conduction-band bottom, which frees 3.94 eV. The atoms then move, by 1.0 amu^½ Å in mass-weighted distance, and give 0.45 eV to phonons, so the emission peaks at 3.48 eV. By the forces that set off that motion, the phonons' mean energy is 87 meV, and so the Huang–Rhys factor is 5.3. That makes the band 0.47 eV wide at half its height in the cold, and 0.48 eV at 300 K. The two states' parabolas cross 6.7 eV up, which is the classical barrier to capture without light. Any error in DD-RSH-CAM's gap passes into these energies. Stiff modes rule the phonons' mean energy, so the Huang–Rhys factor is a lower bound. This hybrid's light, as it's calculated here, wasn't checked against measurement.", "That near the valence-band top, and at so high a charge, (+3/+2) may not lie in the gap at all, given the error of the correction for the cell's size. That near the conduction-band bottom, and at so high a charge, (−1/−2) may not lie in the gap at all, given the error of the correction for the cell's size."]}, "run_times": ["HSE06 single point, with a search for lower states, in our DFT code, 2 runs (128 atoms): 77 to 159 s each on 8 vCPUs (AMD EPYC).", "HSE06 relaxation, with a search for lower states, in our DFT code, 3 runs (128 atoms): 114 to 2,432 s each on 8 vCPUs (AMD EPYC).", "HSE06 band edges of the host in our DFT code (2 atoms): 4 s on 16 vCPUs (AMD EPYC).", "HSE06 relaxation, with a search for lower states, in our DFT code, 8 runs (128 atoms): 12 to 27 s each on one H200.", "DD-RSH-CAM single point, with a search for lower states, in our DFT code, 2 runs (128 atoms): 112 to 202 s each on 8 vCPUs (AMD EPYC).", "DD-RSH-CAM relaxation, with a search for lower states, in our DFT code, 3 runs (128 atoms): 118 to 1,308 s each on 8 vCPUs (AMD EPYC).", "DD-RSH-CAM band edges of the host in our DFT code (2 atoms): 6 s on 16 vCPUs (AMD EPYC).", "DD-RSH-CAM relaxation, with a search for lower states, in our DFT code, 8 runs (128 atoms): 15 to 44 s each on one H200.", "HSE06 single point of a reference in our DFT code, 2 runs (2 to 4 atoms): 5 to 16 s each on 8 vCPUs (AMD EPYC).", "r²SCAN single point, with a search for lower states, in our DFT code, 6 runs (128 atoms): 28 to 103 s each on 8 vCPUs (AMD EPYC, Intel Xeon).", "r²SCAN single point of a reference in our DFT code, 2 runs (2 to 4 atoms): 3 to 4 s each on 8 vCPUs (AMD EPYC).", "G₀W₀ of the host in our DFT code (2 atoms): 8 s on 16 vCPUs (AMD EPYC).", "G₀W₀ of a doped supercell in our DFT code (128 atoms): 46 s on 16 vCPUs (AMD EPYC)."]}